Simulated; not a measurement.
{"formula": "CaAgScS3", "space_group": "P2_1/m", "property": "dielectric response", "method": {"name": "r²SCAN perturbation theory, at 0 K", "program": "dft"}, "notes": ["In our tests on crystals that have gaps under 1.5 eV and no Pb or Bi, the electronic permittivity was up to 40% off.", "The indices and the reflectance, at normal incidence, hold well below the gap and above the vibrations, and the polarisability is by Clausius and Mossotti's relation. A single permittivity is a mean over directions, and the single index and the reflectance follow from the mean electronic permittivity. The principal indices are listed lowest first, and the birefringence is their spread.", "Tensors have x along a and y in the plane of a and b, and a Born tensor is that of the atom at its site's listed position, with a row for each direction of the field. An element's sites are numbered in the structure's order.", "The listed frequencies are harmonic, at Γ and transverse, with each degenerate set given once. Stability away from Γ wasn't calculated.", "The remaining notes are on the crystal's structure and ground state.", "r²SCAN puts Cu's and Ag's filled d levels too high, so such a compound's gap is typically 0.6 to 1.1 eV too narrow, and can close."], "caution": "Some of these results are doubtful; see the notes after them.", "values": {"static_permittivity": 21.8, "electronic_permittivity": 6.83, "ionic_permittivity": 15.0, "refractive_index": 2.61, "principal_refractive_indices": [2.514, 2.655, 2.669], "birefringence": 0.155, "reflectance_below_the_gap": 0.199, "electronic_polarisability_Å3_per_formula_unit": 19.4, "static_permittivity_tensor": [[17.3, 0, 4.7], [0, 19.6, 0], [4.7, 0, 28.6]], "electronic_permittivity_tensor": [[6.6, 0, 0.35], [0, 7.12, 0], [0.35, 0, 6.77]], "born_charges_e": [{"site": "Ag", "mean": 0.65, "tensor": [[0.92, 0, 0.07], [0, 0.69, 0], [0.18, 0, 0.33]]}, {"site": "Ca", "mean": 2.86, "tensor": [[3.28, 0, -0.23], [0, 2.56, 0], [-0.3, 0, 2.73]]}, {"site": "Sc", "mean": 3.66, "tensor": [[2.47, 0, 0.69], [0, 4.56, 0], [0.67, 0, 3.95]]}, {"site": "S1", "mean": -2.3, "tensor": [[-2.38, 0, -0.24], [0, -2.97, 0], [-0.44, 0, -1.53]]}, {"site": "S2", "mean": -2.54, "tensor": [[-2.15, 0, -0.07], [0, -2.84, 0], [-0.11, 0, -2.62]]}, {"site": "S3", "mean": -2.33, "tensor": [[-2.13, 0, -0.22], [0, -2.01, 0], [0.01, 0, -2.86]]}], "infrared_active_frequencies_cm-1": [45, 75, 100, 132, 136, 165, 185, 197, 209, 222, 226, 247, 283, 298, 315], "permittivity_that_each_adds": [2.88, 0.07, 0.13, 1.96, 0.25, 3.29, 1.59, 1.81, 0.11, 1.93, 0.31, 0.05, 0.09, 0.34, 0.19], "other_optical_frequencies_cm-1": [58, 85, 100, 110, 122, 137, 143, 162, 172, 192, 204, 228, 250, 252, 254, 282, 306, 316], "highest_polar_longitudinal_frequency_cm-1": 349}, "structure": {"cell": {"a": 7.275, "b": 3.821, "c": 9.247, "beta": 106.5}, "sites": [["Ag", "2e", 0.112, 0.25, 0.0909], ["Ca", "2e", 0.26, 0.25, 0.7899], ["Sc", "2e", 0.6886, 0.25, 0.6536], ["S", "2e", 0.0659, 0.25, 0.3445], ["S", "2e", 0.567, 0.25, 0.3654], ["S", "2e", 0.6905, 0.25, 0.9583]], "relaxed_in": "r²SCAN", "starting_structure": "a calculated one from the Open Quantum Materials Database"}, "ground_state": {"method": "r²SCAN", "program": "dft", "energy_above_hull_meV_per_atom": 80, "magnetic_order": "none"}, "notes_on_the_results": {"notes": ["The k-mesh may be coarse for the vibrations. It wasn't refined further, since a small error in their forces would change the static permittivity by under 4%.", "The least direct gap is only 1.03 eV in r²SCAN, whose gaps are usually too narrow, so the electronic permittivity and the figures that grow with it may be too large. In our tests r²SCAN's ε∞ was 7% above measurement in GaAs, but 29% in Cu₂O, whose band edge has d states.", "Of the 15.0 that the ions add to the mean permittivity, 3.29 comes from the vibration at 165 cm⁻¹ (kinetic energy 49% S and 41% Sc), 2.88 from that at 45 cm⁻¹ (47% Ag, 26% S and 18% Ca) and 1.96 from that at 132 cm⁻¹ (53% Ca, 29% S and 13% Sc). The polar vibrations' mean frequency, weighted by what each adds and taken over inverse squares, is 90 cm⁻¹.", "The lowest optical vibration's kinetic energy is 47% Ag, 26% S and 18% Ca, and the highest one's 77% S and 17% Sc.", "The structure's symmetry forbids piezoelectricity."], "on_the_method": {"known_error": "In our tests against measurements, in r²SCAN, electronic permittivities over 5, in transition metals' compounds, were typically 16% too high (12 crystals), and static ones from 20 to 40 were 16% off (20, mostly measured at room temperature)."}}, "run_times": {"this_property": ["r²SCAN DFPT Γ-point phonons, permittivity and Born charges with their ground state (12 atoms, 96 k-points, further k-points of its own for the field's response): 1.7 min on 16 vCPUs (AMD EPYC)."]}}